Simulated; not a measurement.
{"formula": "Pd31Si12", "space_group": "P321", "property": "electric field gradients and quadrupole couplings", "method": {"name": "r²SCAN", "program": "dft", "known_error": "In our tests on 74 crystals, 83 quadrupole couplings of various elements lay typically 10% from the measured ones, and within 25% four times in five, though small ones can be far off."}, "caution": "Some of these results are doubtful; see the notes after them.", "values": {"sites": null}, "structure": {"cell": {"a": 7.116, "c": 13.951}, "sites": [["Pd", "1a", 0, 0, 0], ["Pd", "2c", 0, 0, 0.4066], ["Pd", "2d", "1/3", "2/3", 0.0626], ["Pd", "2d", "1/3", "2/3", 0.5702], ["Pd", "6g", 0.0586, 0.7022, 0.701], ["Pd", "6g", 0.0603, 0.3559, 0.1926], ["Pd", "6g", 0.0912, 0.6899, 0.9075], ["Pd", "6g", 0.1013, 0.4261, 0.4075], ["Si", "2c", 0, 0, 0.2332], ["Si", "2d", "1/3", "2/3", 0.278], ["Si", "2d", "1/3", "2/3", 0.7828], ["Si", "3e", 0.3491, 0, 0], ["Si", "3f", 0.6757, 0, 0.5]], "relaxed_in": "r²SCAN", "starting_structure": "a guess, made by putting other elements into another crystal's structure, and relaxing or resizing it with learned potentials"}, "ground_state": {"method": "r²SCAN", "program": "dft", "energy_above_hull_meV_per_atom": 51, "magnetic_order": "none"}, "notes_on_the_results": {"notes": ["The gradients are for atoms at rest. Vzz is the tensor's principal value of largest size, in 10²¹ V/m², and η its asymmetry. C_Q is the size of eQVzz/h, for ¹⁰⁵Pd, which has spin 5/2 and Q = +660 mb (Stone, IAEA, INDC(NDS)-0833, 2021). A site's number counts its element's sites in the structure's order. None is given as a value, since a gradient at Pd didn't settle.", "The gradient at Pd1 didn't settle, since its Vzz of about −0.01 changes by 0.20 on a coarser mesh of k-points.", "At Pd2, Vzz = +0.85 along c (along its bonds to Pd and Si) and η = 0, so ¹⁰⁵Pd has C_Q = 13.6 MHz and its highest NQR line at 4.09 MHz. A coarser mesh of k-points changes it by 11%.", "At Pd3, Vzz = −2.29 along c and η = 0, so ¹⁰⁵Pd has C_Q = 36.6 MHz and its highest NQR line at 11.0 MHz.", "At Pd4, Vzz = −2.86 along c and η = 0, so ¹⁰⁵Pd has C_Q = 45.6 MHz and its highest NQR line at 13.7 MHz.", "At Pd5, Vzz = +3.32 at 13° to its shortest bond (to Si) and η = 0.67, so ¹⁰⁵Pd has C_Q = 52.9 MHz and its highest NQR line at 14.8 MHz.", "At Pd6, Vzz = +4.75 at 34° to its shortest bond (to Si) and η = 0.37, so ¹⁰⁵Pd has C_Q = 75.9 MHz and its highest NQR line at 22.2 MHz.", "At Pd7, Vzz = +3.29 at 72° to its shortest bond (to Si) and η = 0.86, so ¹⁰⁵Pd has C_Q = 52.5 MHz and its highest NQR line at 14.2 MHz.", "At Pd8, Vzz = +3.80 at 62° to its shortest bond (to Si) and η = 0.41, so ¹⁰⁵Pd has C_Q = 60.6 MHz and its highest NQR line at 17.6 MHz.", "By Löwdin's projections, Pd5's d orbitals hold 9.32 electrons, and dxy + dx²−y² − (dxz + dyz)/2 − dz² is +0.09, with z along the axis of Vzz; Pd6's d orbitals hold 9.30 electrons, and dxy + dx²−y² − (dxz + dyz)/2 − dz² is +0.05, with z along the axis of Vzz; Pd8's d orbitals hold 9.33 electrons, and dxy + dx²−y² − (dxz + dyz)/2 − dz² is +0.05, with z along the axis of Vzz. These counts move charge from anions to cations, so they compare only between sites with like neighbours, and to about 0.03 electron. A positive imbalance makes Vzz more positive, but uneven p orbitals, which aren't counted, often outweigh it.", "Vzz at other sites: Si1 +2.87, Si2 +0.55, Si3 +1.40, Si4 +1.99, Si5 −2.42 (with η = 0.86, so of unsure sign).", "At another element's site that isn't called unsure, a coarser mesh of k-points may change the gradient by up to a quarter, or by 0.04 × 10²¹ V/m² where it is small."]}, "run_times": {"this_property": ["r²SCAN single point with electric field gradients, 2 runs (43 atoms): 97 s (108 k-points) and 1.9 min (243 k-points) on 16 vCPUs (Intel Xeon).", "r²SCAN single point (43 atoms, 196 k-points): 2.3 min on 16 vCPUs (Intel Xeon).", "Together these used 94 vCPU-minutes."]}}